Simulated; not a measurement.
{"formula": "Ba2PdSn", "space_group": "R3m", "property": "magnetic ground state among collinear orders", "method": {"name": "r²SCAN+rVV10", "program": "dft", "known_error": "On metals with no moment on V to Ni or in an f shell in our tests, it told rightly whether a magnet has a net moment or is an antiferromagnet in 4 of 7, gave moments to 7 of 18 that have no magnetic order, and made weak magnets' moments several times too large. Its competing phases and elements may have used any of our builds. Put on one zero, their energies agreed within 0.13 meV per atom in nine of ten, but about one magnetic run in fifty ended in another state."}, "notes": ["The values with spin–orbit coupling rest on a further run, with no atom moved and the spins started along c. All the others leave it out.", "The polarisation is averaged over about 0.1 eV.", "This is the lowest state found from two collinear starts."], "caution": "Some of these results are doubtful; see the notes after them.", "structure": {"cell": {"a": 4.73, "c": 26.259}, "sites": [["Ba", "3a", 0, 0, 0], ["Ba", "3a", 0, 0, 0.1623], ["Pd", "3a", 0, 0, 0.4142], ["Sn", "3a", 0, 0, 0.7481]], "relaxed_in": "r²SCAN+rVV10", "starting_structure": "a calculated one from the Alexandria database"}, "values": {"magnetic_order": "ferromagnetic", "kind_of_order_is_decided_in_this_method": false, "net_moment_μB_per_formula_unit": 0.36, "magnetisation_T": 0.025, "spin_polarisation_at_fermi_level_percent": 45, "with_spin_orbit": {"net_spin_moment_μB_per_formula_unit": 0.33}, "without_it_on_the_same_k_points": {"net_spin_moment_μB_per_formula_unit": 0.34}}, "ground_state": {"method": "r²SCAN+rVV10", "program": "dft", "energy_above_hull_meV_per_atom": 126}, "notes_on_the_results": {"notes": ["The magnetic order is undecided, since no order with opposed spins was tried. The values are for parallel spins. The moment lies between the atoms. DFT often gives a metal weak moments that the real one lacks, so this one's may not be real."]}}